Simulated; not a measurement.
{"formula": "Sr3CdRhO6", "space_group": "R-3c", "property": "orbital make-up of the electronic states", "method": {"name": "r²SCAN, with Löwdin's projections of the states", "program": "our DFT code", "known_error": "In our tests on 61 crystals, our DFT code and VASP agreed within 0.05 eV on a centre and 1 point on a share nine times in ten, but another choice of orbitals often changes a share by 10 to 60% of itself, and typically moves a centre by 0.1 eV, or by 0.3 for an early metal's d and 0.7 for a metal's p."}, "notes": ["Our DFT code projects the states on free atoms' orbitals, made orthogonal by Löwdin's method, and our own script averages over energy, so counts and shares are approximate.", "A shell's centre is the mean energy of the middle 80% of its filled states, over all its element's atoms, and its marks are the means around their 10% and 90% points. Its count includes its share of the bonds, so a formally empty shell has one too.", "What a shell has below the lowest energy that is counted, as in the 2s bands of N, O and F, is left out, so its count can be short.", "In our tests against measurement (in arXiv:1505.05245 and arXiv:2007.11150), r²SCAN put the d states of Zn and Cd 1.6 to 3.2 eV too high.", "Energies are from the valence-band top, and states are counted down to −12 eV, or −17 for Cd 4d. A shell may have gaps between its marks, so its centre is a mean and needn't be a level. Weight in a distant band can pull a mark far out, and the centre too.", "The shares of the highest filled and the lowest empty state are means over any states that are degenerate with them. Those within 0.3 eV can differ, since a flatter band nearby can outweigh that state.", "The rest of the states lies in shells that aren't named, such as most elements' outer s, or in no orbital, as between the atoms. Most metals' empty p shells aren't projected on, so their neighbours' counts and shares take in part of that weight.", "The empty d shell of Sr is projected on for the shares, and not for the counts.", "The d shell of Sr is wide enough to take in part of the neighbours' states, so its weight in the filled states can be too high.", "The remaining notes are on the crystal's structure and ground state.", "r²SCAN can choose the wrong magnetic order, or give one to a crystal that really has none."], "caution": "The crystal's structure or ground state is in some doubt; see the notes after the results.", "structure": {"cell": {"a": 9.629, "c": 11.569}, "sites": [["Sr", "18e", 0.3639, 0, 0.25], ["Cd", "6a", 0, 0, 0.25], ["Rh", "6b", 0, 0, 0], ["O", "36f", 0.0221, 0.178, 0.3953]], "relaxed_in": "r²SCAN", "starting_structure": "a guess, made by putting other elements into another crystal's structure, and relaxing or resizing it with learned potentials"}, "values": {"filled_shells": {"Cd 4d": {"electrons_per_atom": 9.9, "centre_eV": -7.73, "lower_mark_eV": -7.8, "upper_mark_eV": -6.5}, "Rh 4d": {"electrons_per_atom": 7.0, "centre_eV": -3.38, "lower_mark_eV": -5.5, "upper_mark_eV": -0.4}, "O 2p": {"electrons_per_atom": 5.2, "centre_eV": -2.87, "lower_mark_eV": -5.1, "upper_mark_eV": -1.2}}, "shares_within_0.3_eV_of_the_valence_band_top_percent": {"Rh 4d": 51, "O 2p": 43, "Sr 4d": 3, "Cd 4d": 1, "the rest": 3}, "shares_within_0.3_eV_of_the_conduction_band_bottom_percent": {"Rh 4d": 54, "O 2p": 39, "Sr 4d": 3, "Cd 4d": 1, "the rest": 3}, "shares_of_the_highest_filled_state_percent": {"Rh 4d": 49, "O 2p": 46, "Sr 4d": 1, "the rest": 4}, "shares_of_the_lowest_empty_state_percent": {"Rh 4d": 55, "O 2p": 36, "Sr 4d": 6, "Cd 4d": 1, "the rest": 3}, "other_spins_edge_below_the_valence_band_top_eV": 0.19, "other_spins_edge_above_the_conduction_band_bottom_eV": 2.47, "top_and_bottom_have_opposite_spins": false}, "ground_state": {"method": "r²SCAN", "program": "our DFT code", "energy_above_hull_meV_per_atom": 0, "magnetic_order": "ferromagnetic"}, "notes_on_the_results": {"notes": ["The remaining notes are on the crystal's structure and ground state.", "A distortion to a lower symmetry strains the crystal by up to 0.7% and shifts atoms by up to 0.04 Å, which is averaged out in the structure that is given.", "Without a U, the gap in r²SCAN of a compound with moments on an open d shell can be several times too narrow.", "The ground state leaves out spin–orbit coupling, which is strong on Rh, and can change or remove the moments, and with them the order and any gap."]}, "run_times": {"this_property": ["Our DFT code, r²SCAN single point with density of states, 2 runs (44 atoms, 108 k-points, 324-point k-mesh for the density of states, spin-polarised): 12 to 13 min each on 16 vCPUs (Intel Xeon).", "Of these, the runs added for the analysis of the shells (methods run: r²SCAN) used 3.4 vCPU-hours.", "Of these, the runs added for the analysis of the band edges (methods run: r²SCAN) used 3.1 vCPU-hours.", "A calculation may also rest on runs that weren't added for it."]}}